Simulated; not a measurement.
{"formula": "Pt2Al3", "space_group": "P-3m1", "property": "relaxed structure and ground state", "method": {"name": "rev-vdW-DF2", "program": "VASP 6.6.1", "in_general": "The crystal is relaxed with density functional theory in VASP, a plane-wave PAW code, using rev-vdW-DF2, a nonlocal van der Waals functional, with spin. DFT starts from a learned potential's guess (PET-MAD or PET-OMat) where that lies near the starting structure, and from the starting structure too where the guess goes far. A few collinear magnetic orders are tried wherever a moment survives, and the relaxation keeps the starting symmetry unless such an order lowers it. All this is at 0 K, for perfectly ordered crystals, without zero-point energy, spin–orbit coupling or a Hubbard U. VASP gives the energies, forces and stresses, and our own optimiser moves the atoms and the cell, with the stress corrected for the finite cutoff."}, "structure": {"cell": {"a": 4.217, "c": 5.23}, "sites": [["Pt", "2d", "1/3", "2/3", 0.1683], ["Al", "1a", 0, 0, 0], ["Al", "2d", "1/3", "2/3", 0.6472]], "relaxed_in": "rev-vdW-DF2", "starting_structure": "a calculated one from the Materials Project", "before_relaxation": {"space_group": "P-3m1", "cell": {"a": 4.207, "c": 5.189}, "sites": [["Pt", "2d", "1/3", "2/3", 0.1661], ["Al", "1a", 0, 0, 0], ["Al", "2d", "1/3", "2/3", 0.6468]]}}, "values": {"volume_Å3_per_atom": 16.11, "density_g_per_cm3": 9.71, "formation_energy_eV_per_atom": -0.996, "band_gap_eV": 0.0, "magnetic_order": "none"}, "notes_on_the_results": {"notes": ["Relaxed Pt₂Al₃: space group P-3m1, 5 atoms in the primitive cell, 16.11 Å³ per atom, 9.71 g/cm³", "Neighbours: Pt has 8 Al at 2.50 to 2.73 Å and 3 Pt at 3.00 Å. Al1 has 6 Pt at 2.59 Å and 6 Al at 3.06 Å. Al2 has 5 Pt (1 at 2.50, 3 at 2.62 and 1 at 2.73 Å) and 6 Al (3 at 2.88 and 3 at 3.06 Å).", "Formation energy: −0.996 eV per atom, from fcc Pt (space group Fm-3m) and fcc Al (space group Fm-3m).", "Magnetism: no moments. No lower state came from starting with parallel spins.", "Band gap (rev-vdW-DF2): none, so it is a metal. The density of states at the Fermi level, averaged over about 0.1 eV, is 0.18 per eV per atom."]}, "run_times": {"this_calculation": ["VASP, rev-vdW-DF2 single point, 4 runs (5 atoms): from 32 s (288 k-points, light settings) to 66 s (800 k-points) on 16 vCPUs, summing to 2.9 min.", "The learned potential PET-OMat, finite-difference Hessian to precondition DFT's relaxation (5 atoms): 11 s on 4 vCPUs (AMD EPYC).", "VASP, rev-vdW-DF2 relaxation (5 atoms, 288 k-points, 3 steps): 59 s on 16 vCPUs (Intel Xeon).", "VASP, rev-vdW-DF2 single point with band energies (5 atoms, 800 k-points, bands at 208 k-points): 1.9 min on 16 vCPUs (AMD EPYC).", "Together these used 94 vCPU-minutes."]}}